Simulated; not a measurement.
{"formula": "C14H8I2", "space_group": "C2/c", "property": "Bader charges", "method": {"name": "r²SCAN+rVV10, with Bader's analysis of the density", "program": "our DFT code", "known_error": "In our tests on over 100 crystals, our DFT code's and VASP's mean charges of an element differed by 0.01 e in the median, and by about 0.3 e at most, in perchlorates, where our DFT code's match a calculation with all the electrons."}, "notes": ["Sites are numbered by element in the order of the structure's list, and are given only where an element's atoms differ by 0.05 e or more.", "A Bader charge is not an oxidation state: in a salt it's usually smaller, and in an alloy it also counts how the atoms share the space.", "Our own script averages the atoms' charges, and gives any maximum of the density on a bond between two like atoms of a non-metal or metalloid to those atoms.", "The values leave out spin–orbit coupling.", "The remaining notes are on the crystal's structure and ground state.", "In a crystal of molecules, the gap in r²SCAN+rVV10 was typically 35 to 45% narrower than by G₀W₀ in our tests."], "structure": {"cell": {"a": 17.833, "b": 9.457, "c": 7.231, "beta": 110.41}, "sites": [["C", "8f", 0.0386, 0.1913, 0.3145], ["C", "8f", 0.0408, 0.0686, 0.818], ["C", "8f", 0.0812, 0.0617, 0.3846], ["C", "8f", 0.0822, 0.1955, 0.8887], ["C", "8f", 0.1601, 0.1957, 0.0172], ["C", "8f", 0.1612, 0.0581, 0.5154], ["C", "8f", 0.2, 0.0677, 0.0804], ["H", "8f", 0.0523, 0.2958, 0.843], ["H", "8f", 0.1904, 0.295, 0.0701], ["H", "8f", 0.1925, 0.1567, 0.5656], ["H", "8f", 0.2387, 0.4326, 0.8181], ["I", "8f", 0.0989, 0.3822, 0.4212]], "relaxed_in": "r²SCAN+rVV10", "starting_structure": "a measured one from the Crystallography Open Database"}, "values": {"mean_charges_e": {"C": -0.05, "H": 0.05, "I": 0.12}, "charges_of_unlike_sites_e": {"C1": -0.21, "C2": 0.0, "C3": 0.02, "C4": -0.03, "C5": -0.03, "C6": -0.03, "C7": -0.03}, "mean_basin_volumes_Å3": {"C": 10.4, "H": 6.7, "I": 43.0}}, "ground_state": {"method": "r²SCAN+rVV10", "program": "our DFT code", "energy_above_hull_meV_per_atom": 190, "magnetic_order": "none"}, "run_times": {"this_property": ["Our DFT code, r²SCAN+rVV10 single point with Bader charges (48 atoms, 75 k-points): 30 s on 16 vCPUs (Intel Xeon)."]}}